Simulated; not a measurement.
{"formula": "Zr6B2CS3", "space_group": "C2/m", "property": "orbital make-up of the electronic states", "method": {"name": "r²SCAN, with Löwdin's projections of the states", "program": "our DFT code", "known_error": "In our tests on 61 crystals, our DFT code and VASP agreed within 0.05 eV on a centre and 1 point on a share nine times in ten, but another choice of orbitals often changes a share by 10 to 60% of itself, and typically moves a centre by 0.1 eV, or by 0.3 for an early metal's d and 0.7 for a metal's p."}, "notes": ["Our DFT code projects the states on free atoms' orbitals, made orthogonal by Löwdin's method, and our own script averages over energy, so counts and shares are approximate.", "A shell's centre is the mean energy of the middle 80% of its filled states, over all its element's atoms, and its marks are the means around their 10% and 90% points. Its count includes its share of the bonds, so a formally empty shell has one too.", "Energies are from the Fermi level, and states are counted down to −17 eV. A shell may have gaps between its marks, so its centre is a mean and needn't be a level. Weight in a distant band can pull a mark far out, and the centre too.", "Densities of states are of both spins, and are converged to about 5%, except beside narrow peaks and in dips. Those at the Fermi level are averaged over about 0.1 eV, so beside a steep edge they take in its tail.", "The rest of the states lies in shells that aren't named, such as most elements' outer s, or in no orbital, as between the atoms. Most metals' empty p shells aren't projected on, so their neighbours' counts and shares take in part of that weight."], "structure": {"cell": {"a": 15.841, "b": 3.503, "c": 7.311, "beta": 106.7}, "sites": [["Zr", "4i", 0.1559, 0, 0.1042], ["Zr", "4i", 0.1753, 0, 0.5613], ["Zr", "4i", 0.4905, 0, 0.7785], ["B", "4i", 0.3343, 0, 0.669], ["C", "2a", 0, 0, 0], ["S", "2c", 0, 0, 0.5], ["S", "4i", 0.3332, 0, 0.1666]], "relaxed_in": "r²SCAN", "starting_structure": "a calculated one from the Alexandria database"}, "values": {"filled_shells": {"Zr 4d": {"electrons_per_atom": 2.9, "centre_eV": -3.24, "lower_mark_eV": -7.9, "upper_mark_eV": -0.7}, "B 2p": {"electrons_per_atom": 2.6, "centre_eV": -2.17, "lower_mark_eV": -3.7, "upper_mark_eV": -1.2}, "C 2p": {"electrons_per_atom": 3.3, "centre_eV": -3.33, "lower_mark_eV": -4.4, "upper_mark_eV": -2.3}, "S 3p": {"electrons_per_atom": 4.7, "centre_eV": -5.14, "lower_mark_eV": -6.5, "upper_mark_eV": -3.1}}, "states_at_the_fermi_level_per_eV_per_atom": 0.34, "mean_states_per_eV_per_atom_in_ranges_from_the_fermi_level": {"−1.5 to 0 eV": 0.25, "−0.3 to 0 eV": 0.31, "0 to 0.3 eV": 0.32, "0 to 1.5 eV": 0.38}, "shares_at_the_fermi_level_percent": {"Zr 4d": 79, "S 3p": 8, "B 2p": 7, "C 2p": 2, "the rest": 4}, "states_at_the_fermi_level_per_eV_per_atom_of_its_element": {"Zr 4d": 0.54, "B 2p": 0.14, "C 2p": 0.071, "S 3p": 0.1}}, "ground_state": {"method": "r²SCAN", "program": "our DFT code", "energy_above_hull_meV_per_atom": 40, "magnetic_order": "none"}, "notes_on_the_results": {"notes": ["Within 1.5 eV of the Fermi level the density of states, per eV and atom and averaged over about 0.1 eV, is highest (0.46) at +0.70 eV. Within 1.5 eV of the Fermi level it is lowest (0.15) at −1.30 eV."]}, "run_times": {"this_property": ["Our DFT code, r²SCAN single point with density of states (12 atoms, 500 k-points, 3,610-point k-mesh for the density of states): 84 s on 16 vCPUs (AMD EPYC)."]}}